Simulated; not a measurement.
{"formula": "K2PO3F", "space_group": "Pnma", "property": "electric field gradients and quadrupole couplings", "method": {"name": "r²SCAN", "program": "dft", "known_error": "In our tests on 74 crystals, 83 quadrupole couplings of various elements lay typically 10% from the measured ones, and within 25% four times in five, though small ones can be far off."}, "notes": ["The gradients are for atoms at rest. Vzz is the tensor's principal value of largest size. A coupling is the size of eQVzz/h, for the isotope's tabulated quadrupole moment Q (Stone, IAEA, INDC(NDS)-0833, 2021). A site's number counts its element's sites in the structure's order.", "The remaining notes are on the crystal's structure and ground state.", "The gap in r²SCAN is typically 20 to 30% too narrow, by our tests."], "values": {"sites": {"K1": {"Vzz_1e21_V_per_m2": -2.08, "asymmetry": 0.16, "Vzz_axis": "at 44° to its shortest bond (to O)", "isotope": "39K", "quadrupole_coupling_size_MHz": 3.03, "highest_NQR_line_MHz": 1.52}, "K2": {"Vzz_1e21_V_per_m2": 1.34, "asymmetry": 0.32, "Vzz_axis": "at 27° to its shortest bond (to F)", "isotope": "39K", "quadrupole_coupling_size_MHz": 1.96, "highest_NQR_line_MHz": 0.996}, "P": {"Vzz_1e21_V_per_m2": 9.9, "asymmetry": 0.04}, "O1": {"Vzz_1e21_V_per_m2": 7.62, "asymmetry": 0.26, "isotope": "17O", "quadrupole_coupling_size_MHz": 4.72, "highest_NQR_line_MHz": 1.4}, "O2": {"Vzz_1e21_V_per_m2": 7.44, "asymmetry": 0.24, "isotope": "17O", "quadrupole_coupling_size_MHz": 4.6, "highest_NQR_line_MHz": 1.37}, "F": {"Vzz_1e21_V_per_m2": 15.6, "asymmetry": 0.03}}}, "structure": {"cell": {"a": 7.554, "b": 5.935, "c": 10.075}, "sites": [["K", "4c", 0.0121, 0.25, 0.2196], ["K", "4c", 0.1724, 0.25, 0.5734], ["P", "4c", 0.2366, 0.25, 0.9118], ["O", "4c", 0.3205, 0.25, 0.048], ["O", "8d", 0.2381, 0.5356, 0.334], ["F", "4c", 0.0232, 0.25, 0.9443]], "relaxed_in": "r²SCAN", "starting_structure": "a calculated one from the Materials Project"}, "ground_state": {"method": "r²SCAN", "program": "dft", "energy_above_hull_meV_per_atom": 0, "magnetic_order": "none"}, "run_times": {"this_property": ["r²SCAN single point with electric field gradients (28 atoms, 90 k-points): 7 s on 16 vCPUs (AMD EPYC)."]}}